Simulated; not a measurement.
{"formula": "SbS", "space_group": "P-3m1", "property": "electric field gradients and quadrupole couplings", "method": {"name": "r²SCAN+rVV10", "program": "dft", "known_error": "In our tests on 74 crystals, 83 quadrupole couplings of various elements lay typically 10% from the measured ones, and within 25% four times in five, though small ones can be far off."}, "notes": ["The gradients are for atoms at rest. Vzz is the tensor's principal value of largest size. A coupling is the size of eQVzz/h, for the isotope's tabulated quadrupole moment Q (Stone, IAEA, INDC(NDS)-0833, 2021). A site's number counts its element's sites in the structure's order.", "Spin–orbit coupling is left out, which can move the gradients at and beside Sb. In our tests it moved some heavy elements' by next to nothing, and Bi's in Bi₂Se₃ by over half."], "caution": "Some of these results are doubtful; see the notes after them.", "values": {"sites": {"Sb1": {"Vzz_1e21_V_per_m2": -2.14, "asymmetry": 0.0, "Vzz_axis": "along c", "isotope": "121Sb", "quadrupole_coupling_size_MHz": 28.0, "highest_NQR_line_MHz": 8.41}, "Sb2": {"Vzz_1e21_V_per_m2": -1.63, "asymmetry": 0.0, "Vzz_axis": "along c", "isotope": "121Sb", "quadrupole_coupling_size_MHz": 21.4, "highest_NQR_line_MHz": 6.41}, "Sb3": {"Vzz_1e21_V_per_m2": -5.92, "asymmetry": 0.0, "Vzz_axis": "along c", "isotope": "121Sb", "quadrupole_coupling_size_MHz": 77.7, "highest_NQR_line_MHz": 23.3}, "S1": {"Vzz_1e21_V_per_m2": -2.81, "asymmetry": 0.0, "isotope": "33S", "quadrupole_coupling_size_MHz": 4.71, "highest_NQR_line_MHz": 2.36}, "S2": {"Vzz_1e21_V_per_m2": -4.38, "asymmetry": 0.0, "isotope": "33S", "quadrupole_coupling_size_MHz": 7.35, "highest_NQR_line_MHz": 3.68}, "S3": {"Vzz_1e21_V_per_m2": 3.44, "asymmetry": 0.0, "isotope": "33S", "quadrupole_coupling_size_MHz": 5.77, "highest_NQR_line_MHz": 2.88}}}, "structure": {"cell": {"a": 3.955, "c": 22.839}, "sites": [["Sb", "2c", 0, 0, 0.1216], ["Sb", "2d", "1/3", "2/3", 0.2769], ["Sb", "2d", "1/3", "2/3", 0.5365], ["S", "2c", 0, 0, 0.3389], ["S", "2d", "1/3", "2/3", 0.0609], ["S", "2d", "1/3", "2/3", 0.8001]], "relaxed_in": "r²SCAN+rVV10", "starting_structure": "a calculated one from the Alexandria database"}, "ground_state": {"method": "r²SCAN+rVV10", "program": "dft", "energy_above_hull_meV_per_atom": 79, "magnetic_order": "none"}, "notes_on_the_results": {"notes": ["By Löwdin's projections, Sb1's p orbital along the axis of Vzz holds 0.79 electrons, and the two across it 0.77 each on average; Sb2's p orbital along the axis of Vzz holds 0.79 electrons, and the two across it 0.78 each on average; Sb3's p orbital along the axis of Vzz holds 1.12 electrons, and the two across it 1.00 each on average. These counts move charge from anions to cations, so they compare only between sites with like neighbours, and to about 0.03 electron. In our tests an imbalance of under 0.2 electron followed the gradient poorly.", "At S1, S2 and S3, a coarser mesh of k-points may change the gradient by up to a quarter, or by 0.04 × 10²¹ V/m² where it is small.", "The remaining notes are on the crystal's structure and ground state.", "Another structure of this formula, one built by analogy with a form of AsS, in space group C2/c, made of separate Sb₄S₄ molecules, lies 52 meV per atom below the crystal.", "The ground state's bands, in r²SCAN+rVV10, touch or overlap only slightly, and that functional can close a real gap."]}, "run_times": {"this_property": ["r²SCAN+rVV10 single point with electric field gradients, 2 runs (12 atoms): 11 s (441 k-points) and 16 s (768 k-points) on 16 vCPUs (AMD EPYC).", "r²SCAN+rVV10 single point (12 atoms, 441 k-points): 16 s on 16 vCPUs (AMD EPYC).", "Together these used 11 vCPU-minutes."]}}